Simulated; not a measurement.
{"formula": "CsNp2F7", "space_group": "Amm2", "property": "altermagnetism and spin splitting", "method": {"name": "r²SCAN+U (U = 1 eV on Np)", "program": "dft", "known_error": "Its classing of a given order agreed with a second analysis for all 137 antiferromagnets in our tests, so it is as sure as the calculated order and structure."}, "notes": ["In the calculated order, spins are opposed in all of the Np–Np pairs at 3.97 Å and in none at 4.63 Å. The real crystal's pattern can be another.", "The values leave out spin–orbit coupling.", "The remaining notes are on the crystal's structure and ground state.", "The moments on neptunium are the spins alone, without the orbital moment, which opposes the spin and is usually as large or larger. The real moments on neptunium, and their order, may be quite different, or they may vanish.", "An order of f orbitals can distort a crystal far more here than it really does.", "With spin–orbit coupling a gap in r²SCAN+U is usually too narrow, so it needn't be nearer the real one than the gap without.", "r²SCAN+U can choose the wrong magnetic order, or give one to a crystal that really has none."], "structure": {"cell": {"a": 4.63, "b": 12.158, "c": 7.407}, "sites": [["Cs", "2a", 0, 0, 0], ["Np", "4e", 0.5, 0.1914, 0.4969], ["F", "2b", 0.5, 0, 0.4848], ["F", "4d", 0, 0.2146, 0.515], ["F", "4e", 0.5, 0.1459, 0.8071], ["F", "4e", 0.5, 0.1475, 0.1835]], "relaxed_in": "r²SCAN+U (U = 1 eV on Np)", "starting_structure": "a calculated one from the Alexandria database"}, "values": {"is_altermagnet": false, "largest_spin_moment_within_a_sphere_μB": 3.45, "best_other_order_less_best_altermagnet_meV_per_magnetic_atom": -0.8}, "ground_state": {"method": "r²SCAN+U", "program": "dft", "energy_above_hull_meV_per_atom": 79, "magnetic_order": "antiferromagnetic"}, "notes_on_the_results": {"notes": ["It isn't an altermagnet, since a translation takes one spin's atoms to the other's, which makes the two spins' bands the same at every k-point. Of the orders that were searched, the best altermagnet lies 0.8 meV per Np higher. That compares the best order of each sort on the structure and k-points of the search's rougher runs, and so leaves out what each gains by relaxing.", "The remaining notes are on the crystal's structure and ground state.", "The crystal's relaxation began in space group Cmmm with 10 atoms in the primitive cell, and didn't keep that symmetry."]}}